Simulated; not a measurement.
{"formula": "Li3AmBr6", "space_group": "C2", "property": "Bader charges", "method": {"name": "r²SCAN+rVV10, with Bader's analysis of the density", "program": "our DFT code", "known_error": "In our tests on over 100 crystals, our DFT code's and VASP's mean charges of an element differed by 0.01 e in the median, and by about 0.3 e at most, in perchlorates, where our DFT code's match a calculation with all the electrons."}, "notes": ["A Bader charge is not an oxidation state: in a salt it's usually smaller, and in an alloy it also counts how the atoms share the space.", "Our own script averages the atoms' charges, and gives any maximum of the density on a bond between two like atoms of a non-metal or metalloid to those atoms.", "The values leave out spin–orbit coupling.", "The remaining notes are on the crystal's structure and ground state.", "Nearly all the compounds of Am from which the hull is built are copies of like elements' compounds, so a missing competing phase is likelier than usual.", "A partly filled 5f shell has several states in r²SCAN, and a calculation can end in one that is up to 0.1 eV per atom above the lowest, with another gap and another ranking of the magnetic orders. In our tests against measurement, r²SCAN bound trivalent americium too weakly, by about 0.8 eV for each Am atom, and tetravalent by 0.4. So it can make americium divalent where it really isn't.", "The ground state's moments on americium are the spins alone, without the orbital moments that spin–orbit coupling brings. In trivalent americium, the usual kind, the orbital moment cancels the spin, so americium may really have no moment.", "r²SCAN puts the filled 5f levels of americium too high and the empty ones too low, so the real gap may be much wider than r²SCAN's, as it was by 1.5 to 2 eV in our tests of three dioxides.", "With spin–orbit coupling a gap in r²SCAN+rVV10 is usually too narrow, so it needn't be nearer the real one than the gap without.", "r²SCAN+rVV10 can choose the wrong magnetic order, or give one to a crystal that really has none."], "caution": "The crystal's structure or ground state is in some doubt; see the notes after the results.", "values": {"mean_charges_e": {"Li": 0.91, "Am": 1.88, "Br": -0.77}, "mean_basin_volumes_Å3": {"Li": 3.9, "Am": 20.5, "Br": 38.2}}, "structure": {"cell": {"a": 6.919, "b": 12.053, "c": 6.721, "beta": 110.51}, "sites": [["Li", "2a", 0, 0, 0], ["Li", "2a", 0, 0.3394, 0], ["Li", "2b", 0, 0.5037, 0.5], ["Am", "2a", 0, 0.6696, 0], ["Br", "4c", 0.2451, 0.4953, 0.2537], ["Br", "4c", 0.2386, 0.1607, 0.2475], ["Br", "4c", 0.2411, 0.3436, 0.7602]], "relaxed_in": "r²SCAN+rVV10", "starting_structure": "a guess, made by putting other elements into another crystal's structure, with its cell estimated from like compounds, by learned potentials and a fit to DFT's volumes"}, "ground_state": {"method": "r²SCAN+rVV10", "program": "our DFT code", "energy_above_hull_meV_per_atom": 27, "magnetic_order": "ferromagnetic", "kind_of_order_is_decided_in_this_method": false}, "notes_on_the_results": {"notes": ["The remaining notes are on the crystal's structure and ground state.", "The magnetic order is undecided, since the lowest states are too close to rank with confidence.", "The gap depends on the order: in r²SCAN+rVV10 and on the same k-points, another state, with opposed spins and no net moment, has a gap that is 0.08 eV wider."]}, "run_times": {"this_property": ["Our DFT code, r²SCAN+rVV10 single point with Bader charges (10 atoms, 180 k-points, spin-polarised): 64 s on 16 vCPUs (Intel Xeon)."]}}